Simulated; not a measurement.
{"formula": "Ca2SeF2", "space_group": "I4/mmm", "property": "refractive index and optical absorption", "method": {"name": "r²SCAN by independent particles, moved to HSE06's gap, without excitons, local fields, phonons or spin–orbit coupling", "program": "dft", "known_error": "In our tests on 54 crystals with direct gaps over 1.2 eV, it missed the refractive index measured below the gap by 3% on average, while Abbe numbers were about a quarter too high, and absorption near the edge was often only half the measured."}, "notes": ["The onsets share the error of HSE06's gap. In our tests on 150 semiconductors to which it gave 1 to 4 eV, HSE06 missed the measured gap by 0.3 eV on average, and was up to about 1 eV too narrow in ionic ones.", "Coordinates of k are in the reciprocal axes of the conventional cell.", "The remaining notes are on the crystal's structure and ground state.", "The gap in r²SCAN is typically 20 to 30% too narrow, by our tests."], "values": {"refractive_index_at_long_wavelengths": 1.99, "electronic_permittivity": 3.97, "refractive_index_at_589_nm": 2.06, "refractive_index_at_589_nm_by_polarisation": {"across c": 2.12, "along c": 1.95}, "birefringence_at_long_wavelengths": 0.137, "birefringence_at_589_nm": 0.171, "abbe_number": 20, "onset_of_direct_absorption_at_1_per_μm_eV": 4.1, "onset_above_band_gap_eV": 0.43, "onset_of_direct_absorption_at_10_per_μm_eV": 4.37, "direct_absorption_at_589_nm_per_μm": 0, "efficiency_of_an_ideal_solar_cell_0.5_μm_thick_by_direct_absorption_percent": 0.0}, "structure": {"cell": {"a": 3.787, "c": 12.185}, "sites": [["Ca", "4e", 0, 0, 0.3587], ["Se", "2a", 0, 0, 0], ["F", "4d", 0, 0.5, 0.25]], "relaxed_in": "r²SCAN", "starting_structure": "a calculated one from the Alexandria database"}, "ground_state": {"method": "r²SCAN", "program": "dft", "energy_above_hull_meV_per_atom": 66, "magnetic_order": "none"}, "notes_on_the_results": {"notes": ["Every transition is moved up by 0.56 eV, which makes the least direct gap 4.09 eV, as in HSE06. The band gap in HSE06 is 3.67 eV, and without phonons nothing is absorbed between the two.", "The transition across r²SCAN's least direct gap, at the zone-boundary point k = (0, 0, 1), is allowed: its Kane energy 2|p|²/m is 3.71 eV, as a mean over polarisations (5.6 across c and 0.00 along c). That is summed over the 2 transitions within about 0.03 eV of the lowest.", "Some polarisation reaches 1 per μm at 4.09 eV, and at 5.25 eV all of them do, a spread of 1.16 eV. By axis, it is first reached at 4.09 eV across c and 5.25 eV along c.", "Up to 11 eV, the mean ε₂, smoothed by 0.1 eV, has peaks of 5.2 at 5.5 eV, 8.3 at 6.7 eV, 9.3 at 7.1 eV and 4.4 at 8.0 eV."]}, "run_times": {"this_property": ["HSE06 single point with band energies (5 atoms, 75 k-points, bands at 4 k-points): 7 s on 16 vCPUs (AMD EPYC).", "r²SCAN single point with independent-particle optics (5 atoms, 243 k-points, 54 bands, k·p interpolation between the k-points): 23 s on 4 vCPUs (AMD EPYC).", "r²SCAN single point with independent-particle optics (5 atoms, 243 k-points, 1 k-point for the optics, 21 empty bands): 6 s on 4 vCPUs (AMD EPYC).", "Together these used 3.8 vCPU-minutes."]}}